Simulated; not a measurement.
{"formula": "NiAu6Zn2", "space_group": "C2/m", "property": "orbital make-up of the electronic states", "method": {"name": "r²SCAN, with Löwdin's projections of the states", "program": "our DFT code", "known_error": "In our tests on 61 crystals, our DFT code and VASP agreed within 0.05 eV on a centre and 1 point on a share nine times in ten, but another choice of orbitals often changes a share by 10 to 60% of itself, and typically moves a centre by 0.1 eV, or by 0.3 for an early metal's d and 0.7 for a metal's p."}, "notes": ["Our DFT code projects the states on free atoms' orbitals, made orthogonal by Löwdin's method, and our own script averages over energy, so counts and shares are approximate.", "A shell's centre is the mean energy of the middle 80% of its filled states, over all its element's atoms, and its marks are the means around their 10% and 90% points. Its count includes its share of the bonds, so a formally empty shell has one too.", "In our tests against measurement (in arXiv:1505.05245 and arXiv:2007.11150), r²SCAN put the d states of Zn and Cd 1.6 to 3.2 eV too high.", "Energies are from the Fermi level, and states are counted down to −12 eV, or −17 for Zn 3d. A shell may have gaps between its marks, so its centre is a mean and needn't be a level. Weight in a distant band can pull a mark far out, and the centre too.", "Densities of states are of both spins, and are converged to about 5%, except beside narrow peaks and in dips. Those at the Fermi level are averaged over about 0.1 eV, so beside a steep edge they take in its tail.", "These states are calculated without spin–orbit coupling, which would split Au 5d."], "caution": "Some of these results are doubtful; see the notes after them.", "values": {"filled_shells": {"Ni 3d": {"electrons_per_atom": 9.0, "centre_eV": -1.04, "lower_mark_eV": -3.0, "upper_mark_eV": -0.5}, "Au 5d": {"electrons_per_atom": 9.8, "centre_eV": -4.76, "lower_mark_eV": -6.7, "upper_mark_eV": -2.8}, "Zn 3d": {"electrons_per_atom": 10.0, "centre_eV": -7.73, "lower_mark_eV": -8.0, "upper_mark_eV": -6.6}}, "states_at_the_fermi_level_per_eV_per_atom": 0.3, "mean_states_per_eV_per_atom_in_ranges_from_the_fermi_level": {"−1.5 to 0 eV": 0.83, "−0.3 to 0 eV": 0.34, "0 to 0.3 eV": 0.31, "0 to 1.5 eV": 0.29}, "shares_at_the_fermi_level_percent": {"Ni 3d": 30, "Au 5d": 15, "the rest": 55}, "states_at_the_fermi_level_per_eV_per_atom_of_its_element": {"Ni 3d": 0.81, "Au 5d": 0.068, "Zn 3d": 0.005}}, "structure": {"cell": {"a": 8.612, "b": 4.088, "c": 8.424, "beta": 104.65}, "sites": [["Ni", "2a", 0, 0, 0], ["Au", "4i", 0.0015, 0, 0.6876], ["Au", "4i", 0.3331, 0, 0.4423], ["Au", "4i", 0.3372, 0, 0.096], ["Zn", "4i", 0.3356, 0, 0.7819]], "relaxed_in": "r²SCAN", "starting_structure": "a calculated one from the Alexandria database"}, "ground_state": {"method": "r²SCAN", "program": "our DFT code", "energy_above_hull_meV_per_atom": 38, "magnetic_order": "none"}, "notes_on_the_results": {"notes": ["Within 1.5 eV of the Fermi level the density of states, per eV and atom and averaged over about 0.1 eV, is highest (1.51) at −1.00 eV. It stays above half of that from −1.28 to −0.53 eV. Within 1.5 eV of the Fermi level it is lowest (0.26) at the upper end of that range.", "The rest of the states lies in shells that aren't named, such as most elements' outer s, or in no orbital, as between the atoms. At the Fermi level it is so large that the named shells are a poor description. Most metals' empty p shells aren't projected on, so their neighbours' counts and shares take in part of that weight."]}, "run_times": {"this_property": ["Our DFT code, r²SCAN single point with density of states (9 atoms, 500 k-points, 2,592-point k-mesh for the density of states): 43 s on 16 vCPUs (AMD EPYC)."]}}